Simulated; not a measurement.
{"formula": "PbZrO3", "space_group": "Amm2", "property": "phonon spectrum", "method": {"name": "harmonic phonons by finite displacements in r²SCAN", "program": "Our DFT code for the forces and phonopy 4.13 for the interpolation, with our own scripts for the force constants and sums", "known_error": "In our tests of r²SCAN, 11 of 136 crystals with a measured structure had an imaginary mode, and in 7 crystals whose lowest mode was at 20i to 73i cm⁻¹, VASP's lay within 9 cm⁻¹ of it."}, "notes": ["The force constants are from frozen waves at 8 distinct wavevectors, on a superlattice that is at least 11 Å across.", "The LO–TO splitting is from Born charges and ε∞ found by perturbation theory in our DFT code with r²SCAN.", "The optical frequencies at Γ are without the shift of the longitudinal modes.", "The zone's boundary is listed only where a wave doubles the cell.", "The dispersion's lines are in the reciprocal axes of the conventional cell, and run from Γ up to the wave that doubles the primitive cell. A point with * is interpolated, which is least sure for the lowest branches, and can make a real mode imaginary. At ζ = 0 the longitudinal modes have their shift for that direction.", "A negative frequency is an imaginary one.", "Wavevectors q are in the reciprocal axes of the conventional cell.", "The vibrations are calculated without spin–orbit coupling, which can shift them with such heavy atoms.", "The remaining notes are on the crystal's structure and ground state.", "A real form can lie above another if it is made at high pressure or temperature. DFT can also misrank two forms, as r²SCAN puts rutile above anatase, and hcp Co above bcc.", "The gap in r²SCAN is typically 20 to 30% too narrow, by our tests.", "With spin–orbit coupling a gap in r²SCAN is usually too narrow, so it needn't be nearer the real one than the gap without."], "caution": "Some of these results are doubtful; see the notes after them.", "values": {"has_imaginary_modes": true, "most_imaginary_frequency_cm-1": -100, "most_imaginary_at": "q = (1/2, 0, 1)", "highest_frequency_cm-1": 801, "optical_frequencies_at_gamma_cm-1": [-79, 76, 145, 193, 205, 209, 219, 260, 310, 496, 537, 556], "highest_longitudinal_frequency_at_gamma_cm-1": 679, "frequencies_at_zone_boundary_cm-1": {"q = (1/2, 0, 1)": [-100, 24, 38, 74, 103, 155, 253, 273, 300, 314, 329, 380, 560, 562, 801], "q = (1/2, 1/2, 1/2)": [-72, 23, 38, 87, 147, 201, 210, 262, 284, 302, 323, 416, 505, 568, 771], "q = (0, 0, 1)": [-52, 18, 46, 85, 144, 185, 240, 258, 260, 280, 359, 405, 523, 568, 766], "q = (1/2, 0, 0)": [-36, 81, 90, 118, 130, 160, 226, 239, 250, 268, 323, 427, 482, 540, 719], "q = (0, 1/2, 1/2)": [-33, 55, 87, 101, 130, 203, 204, 209, 248, 248, 311, 429, 526, 530, 719]}, "dispersion_cm-1": {"(ζ, 0, 0)": {"ζ = 0": [0, 0, 0, 76, 107, 145, 193, 209, 219, 260, 310, 373, 496, 556, 679], "ζ = 1/8*": [32, 34, 52, 82, 122, 151, 194, 210, 224, 255, 308, 382, 498, 558, 689], "ζ = 1/4*": [35, 57, 78, 97, 133, 184, 186, 223, 239, 249, 309, 401, 498, 557, 708], "ζ = 3/8*": [-20, 74, 89, 111, 131, 170, 215, 235, 249, 259, 317, 419, 489, 547, 717], "ζ = 1/2": [-36, 81, 90, 118, 130, 160, 226, 239, 250, 268, 323, 427, 482, 540, 719]}, "(0, ζ, 0)": {"ζ = 0": [-79, 0, 0, 0, 121, 145, 194, 205, 209, 260, 310, 360, 537, 556, 676], "ζ = 1/4*": [-66, 15, 37, 60, 125, 154, 208, 209, 220, 263, 312, 360, 534, 553, 690], "ζ = 1/2*": [-41, 41, 72, 90, 147, 163, 217, 231, 242, 270, 331, 360, 529, 556, 721], "ζ = 3/4*": [-15, 20, 77, 105, 131, 180, 229, 250, 258, 277, 351, 386, 524, 564, 752], "ζ = 1": [-52, 18, 46, 85, 144, 185, 240, 258, 260, 280, 359, 405, 523, 568, 766]}, "(0, 0, ζ)": {"ζ = 0": [-79, 0, 0, 0, 76, 149, 193, 205, 209, 219, 292, 444, 496, 537, 676], "ζ = 1/4*": [-61, -17, 49, 65, 92, 158, 189, 205, 218, 223, 301, 448, 505, 537, 690], "ζ = 1/2*": [-37, -29, 87, 106, 116, 178, 199, 211, 237, 238, 322, 444, 528, 534, 722], "ζ = 3/4*": [-38, -10, 84, 86, 136, 181, 229, 243, 254, 265, 346, 422, 527, 555, 753], "ζ = 1": [-52, 18, 46, 85, 144, 185, 240, 258, 260, 280, 359, 405, 523, 568, 766]}}, "density_of_states": {"bin_width_cm-1": 50, "percent_of_modes": [6, 11, 8, 10, 12, 12, 8, 3, 4, 0, 7, 6, 0, 0, 3, 3, 0], "percent_imaginary": 6.7}, "mean_frequency_cm-1": null, "zero_point_energy_meV_per_atom": null, "vibrational_entropy_J_per_K_mol_atoms": null, "isochoric_heat_capacity_J_per_K_mol_atoms": null}, "structure": {"cell": {"a": 4.134, "b": 5.894, "c": 6.024}, "sites": [["Pb", "2a", 0, 0, 0], ["Zr", "2b", 0.5, 0, 0.4408], ["O", "2a", 0, 0, 0.389], ["O", "4e", 0.5, 0.2342, 0.1516]], "relaxed_in": "r²SCAN", "starting_structure": "a calculated one from the Materials Project"}, "ground_state": {"method": "r²SCAN", "program": "our DFT code", "energy_above_hull_meV_per_atom": 41, "magnetic_order": "none"}, "notes_on_the_results": {"notes": ["There are imaginary modes at 7 of the 8 wavevectors that were calculated. The lowest calculated mode is 100i cm⁻¹ at q = (1/2, 0, 1). It has 98% of its kinetic energy on O. O moves furthest. So the crystal would distort at 0 K, unless zero-point motion prevents it. Heat can make such a structure stable, which harmonic phonons can't show.", "The sums over the modes don't count as values, since they need every mode to be real. With every imaginary mode, which is 6.7% of all, taken as a real one of the same size, the sums over the zone give a mean frequency of 273 cm⁻¹, a zero-point energy of 50.8 meV per atom, and at 298 K an entropy of 29.5 and a heat capacity of 20.8 J/(K·mol of atoms). The lowest gap in the spectrum runs from 449 to 482 cm⁻¹.", "The remaining notes are on the crystal's structure and ground state.", "Another structure of this formula, a measured one (COD 2003071) in space group Pbam, lies 8 meV per atom below the crystal."]}, "run_times": {"this_property": ["Our DFT code, r²SCAN single point, 44 runs: from 7 s (5 atoms, 256 k-points) to 30 s (10 atoms, 128 k-points) on 4 vCPUs, summing to 11 min.", "Our DFT code, r²SCAN single point, 17 runs (20 atoms, 64 k-points): 8 to 15 s each on 16 vCPUs, summing to 2.8 min.", "Our DFT code, r²SCAN DFPT permittivity and Born charges with their ground state (5 atoms, 128 k-points, further k-points of its own for the field's response): 14 s on 4 vCPUs (AMD EPYC).", "phonopy, phonon spectrum and thermal properties from given force constants (5 atoms): 2 s on 4 vCPUs (AMD EPYC).", "phonopy, phonon density of states from given force constants (5 atoms): 2 s on 4 vCPUs (AMD EPYC).", "phonopy, phonon dispersion from given force constants (5 atoms): 2 s on 4 vCPUs (AMD EPYC).", "Together these used 89 vCPU-minutes."]}}